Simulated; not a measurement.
{"formula": "Y2O3", "space_group": "Ia-3", "property": "the band gap as a Kohn–Sham gap plus an explicit derivative discontinuity", "method": {"name": "the GLLB-SC potential, starting from the crystal as relaxed in r²SCAN", "program": "GPAW 26.7.0", "run_in": "GLLB-SC", "in_general": "Kuisma and colleagues' potential (2010) models exact exchange, and jumps when an electron is added. It runs self-consistently on the ground state's structure, in any antiferromagnetic order, without spin–orbit coupling. Against measured gaps (Tran and Blaha's list, 2017), at measured cells, ours err by 0.35 eV without bias for 29 common s–p semiconductors. They average 0.8 eV too high for 19 wide-gap insulators, and 0.9 too low for four copper(I) compounds. GPAW gives the levels and the discontinuity, and our own scripts find the band edges. Any check in JDFTx uses pseudopotentials from an atomic solver of our own, since it can't read GPAW's files."}, "structure": {"cell": {"a": 10.61}, "sites": [["Y", "8a", 0, 0, 0], ["Y", "24d", 0.2825, 0, 0.25], ["O", "48e", 0.0983, 0.1408, 0.6299]], "relaxed_in": "r²SCAN", "starting_structure": "a measured one from the Crystallography Open Database"}, "values": {"band_gap_in_GLLB-SC_in_eV": 7.66, "excess_of_the_least_direct_gap_over_the_band_gap_in_GLLB-SC_in_eV": 0.03}, "notes_on_the_results": {"notes": ["Band gap in GLLB-SC, by GPAW, on the structure that r²SCAN gave: 7.66 eV, indirect, from a point near k = (0.53, 0, 0) to Γ. The least direct gap is 7.69 eV, at Γ. Here k is in the reciprocal axes of the conventional cell.", "The Kohn–Sham levels lie 5.33 eV apart, and the derivative discontinuity raises the empty ones by 2.33 eV.", "Band gap in r²SCAN itself, by our DFT code in the ground state: 4.67 eV, indirect, from a point near k = (0.53, 0, 0) to Γ."]}, "run_times": {"this_calculation": ["GPAW, GLLB-SC ground state and band-edge search (40 atoms, 3×3×3 k-mesh): 99 min on 16 vCPUs (AMD EPYC)."]}}